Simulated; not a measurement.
{"formula": "InAl2As3", "space_group": "Cc", "property": "point defect", "of": {"defect": "Tm on In's site"}, "method": {"name": "r²SCAN+rVV10 supercell at one k-point, searched from several starting structures in PBEsol, corrected for its size, and set against HSE06's band edges, with the 4f electrons of Tm held in the core, as many as Tm³⁺ has", "program": "VASP 6.6.1, with our DFT code for the band edges and the permittivity, and pydefect 0.10.1 for the correction", "known_error": "This sort of defect wasn't checked systematically, but donors' levels deeper than 0.1 eV were 0.4 eV from measured ones on average, and anion vacancies' 0.6 eV; any level at which the 4f shell of Tm gains or loses an electron is missing, and so is any charge that needs one; formation energies were 0.5 eV off for Schottky and Frenkel pairs, nearly all in halides, and a like calculation of neutral oxygen vacancies was 0.8 eV off."}, "notes": ["Charges from +2 to −4 were calculated, in a supercell of 48 atoms whose images lie 10.8 Å apart. There, at one mean-value k-point, away from Γ, VASP relaxed 22 defect structures with PBEsol, and then, with r²SCAN+rVV10, the best at each charge that the defect held. A relaxation stops, often at its first step in the second functional, once it is predicted to gain under 4 meV more in the first or 8 meV in the second, and that gain is counted. One that runs out of steps may have up to 50 meV left. The size correction (after Kumagai and Oba) uses a static permittivity of 11.4 to 11.6 by axis.", "The 4f electrons of Tm are held in the core, so any band edge, level or trapping that they would bring is left out.", "An electron that might trap itself beside it wasn't sought. Only the nearest neighbours are listed, so longer bonds may be left out.", "The remaining notes are on the crystal's structure and ground state.", "The gap in r²SCAN+rVV10 is typically 20 to 30% too narrow, by our tests."], "caution": "Some of these results are doubtful; see the notes after them.", "structure": {"cell": {"a": 7.094, "b": 12.304, "c": 7.09, "beta": 109.35}, "sites": [["In", "4a", 0, 0.0862, 0], ["Al", "4a", 0.0007, 0.2534, 0.5007], ["Al", "4a", 0.0006, 0.4172, 1], ["As", "4a", 0.1075, 0.4178, 0.3675], ["As", "4a", 0.1329, 0.2605, 0.8693], ["As", "4a", 0.1367, 0.0926, 0.3901]], "relaxed_in": "r²SCAN+rVV10", "starting_structure": "a calculated one from the Alexandria database"}, "values": {"host_band_gap_eV": 2.04, "stable_charges": [0], "transition_levels": [], "formation_energy_with_fermi_level_at_valence_band_top_eV": {"0": 1.89, "-2": 6.44}, "formation_energy_with_fermi_level_in_mid_gap_eV": 1.89, "growth_for_these_energies": {"favours_the_defect": "most", "chemical_potentials_from_elements_at_0_K_eV": {"Tm": -3.62, "In": -0.72}, "in_equilibrium_with": ["solid AlAs from the Materials Project", "solid TmAs from the Materials Project"]}}, "ground_state": {"method": "r²SCAN+rVV10", "program": "our DFT code", "energy_above_hull_meV_per_atom": 3, "magnetic_order": "none"}, "notes_on_the_results": {"notes": ["Aligned by the mean electrostatic potential, HSE06's valence-band top lies 0.20 eV below r²SCAN+rVV10's, and its conduction-band bottom 0.10 eV above r²SCAN+rVV10's, whose gap is 1.74 eV with the supercell's settings. Unless it is said below, a deep level stays put while those edges move, so its depth changes by that edge's shift.", "The defect is neutral at every Fermi level, with no level in the gap. No negative state was found to be stable in the gap (though the crossing (0/−2) lies only 0.24 eV inside the conduction band).", "At a charge of 0, it has 4 As at 2.67 to 2.71 Å, where In had 4 As at 2.62 Å.", "At a charge of −2 it or the atoms near it can rearrange, but the best such structure that was found misses being stable by 0.47 eV where it comes nearest: it has 4 As at 2.69 to 2.80 Å and 1 In at 3.13 Å, where In had 4 As at 2.62 Å, and lies 0.3 Å off the site, and one In atom has moved 0.9 Å towards the defect's site.", "These energies put the crystal 3 meV per atom above its competing phases of other formulas, which is within the functional's error, so it is taken as level with them, which narrows the chemical potentials' range or fixes them.", "With the Fermi level at the valence-band top, the formation energy is 9.32 eV at a charge of −3 and 12.37 eV at −4. By these runs those charges are never stable, and in a larger cell the defect may not keep them."]}, "run_times": {"this_property": ["Our DFT code, r²SCAN single point, 2 runs (12 atoms): 22 s (36 k-points) and 24 s (135 k-points) on 4 vCPUs.", "Our DFT code, r²SCAN single point with band energies, 3 runs (12 atoms): from 26 s (4×4×4 k-mesh, bands at 4 k-points) to 30 s (36 k-points, bands at 64 k-points) on 4 vCPUs (Intel Xeon), summing to 83 s.", "Our DFT code, HSE06 single point with band energies (12 atoms, 36 k-points, bands at 2 k-points): 85 s on 16 vCPUs (AMD EPYC).", "Our DFT code, r²SCAN DFPT Γ-point phonons, permittivity and Born charges with their ground state (12 atoms, 60 k-points, 6×6×6 k-mesh for the density and further k-points of its own for the field's response): 10 min on 4 vCPUs (Intel Xeon 6975P-C).", "pydefect, finite-size charge corrections, 24 runs: 2 to 3 s each on 4 vCPUs, summing to 49 s.", "Its runs, timed or not, include those on the perfect crystal, and any on an element, but not those behind its hull of competing phases."]}}